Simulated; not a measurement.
{"material": "amorphous Al₀.₆Si₀.₄O₁.₀₃N₀.₄₄ on GaN", "family": "amorphous insulators on GaN and silicon carbide", "design": {"channel": "GaN", "host": "Al", "guest": "Si", "share": 0.4, "nitrogen": 0.3}, "what": "one periodic stack of amorphous Al₀.₆Si₀.₄O₁.₀₃N₀.₄₄ and GaN(0001), with two interfaces", "formula": "Al33Ga120H18N147O62Si22", "method": "Quenched from the melt with the learned potential PET-MAD, and partly relaxed in r²SCAN with the channel's inner planes held. The barriers use this stack's line-up, HSE06 edges for the channel, and dielectric-dependent PBE0 edges for the vibrating glass. The channel is two mirrored halves, whose backs are capped with hydrogen and face each other across a gap.", "check_against_measurements": {"summary": "Barriers for holes were compared with 18 photoemission values from three groups, mostly of simple oxides on GaN. A change of insulator within one group's values was 0.63 eV off, against 1.03 eV for predicting no change, but among the metal oxides alone it was hardly better than predicting no change. Barriers for electrons failed the same check (1.6 eV off, no better than no change), and oxynitrides, the interface's own dipole and the other properties are unchecked.", "properties": {"barrier for holes": {"bar": "missed, with an error in a change of 0.63 eV, where 0.5 was allowed and predicting no change gives 1.03", "least_change_taken_as_resolved": "0.65 eV"}}, "failed": {"barrier for electrons": "an error in a change of 1.63 eV, against a bar of 0.50 and 1.60 for predicting no change"}}, "known_limit": "Against 12 measured cases on GaN and SiC, ten of this method's conduction edges were within about 0.8 eV, as often high as low. MgO's was about 3 eV too low, and that of an oxide of Al and Ti 1.5 eV too high. So a change in the barrier for electrons between insulators was no better than predicting none.", "caveats": ["By our own rule, a cell is partly crystallised if its cations' strongest Bragg peak is over half a perfect crystal's. Glassy ones have 0.15 to 0.4 of it, and some lie between.", "The hybrid's gaps of these glasses can miss those of real films by about 2 eV either way. Silica's is 9.9 eV against a measured 8.9 (Afanas'ev and Stesmans, 2000), and MgO's barriers on GaN are 2.3 eV for holes and 0.1 for electrons, against a measured 1.2 and 2.8 (Supardan and colleagues, 2019)."], "against_photoemission": "This very pair wasn't compared. In the check's Al₂O₃ on GaN, the insulator's conduction edge over the channel's valence edge is 0.13 eV above the median of 3 series of measurements (whose values span 0.8 eV), and the barrier for holes is within 0.1 eV of the median of 2 series of measurements (whose values span 0.8 eV). In the check's Al₀.₆₄Ti₀.₃₆O₁.₆₈ on GaN, the insulator's conduction edge over the channel's valence edge is 1.55 eV above one group's measured value, and the barrier for holes is 0.66 eV above one group's measured value. Nitrogen moves the valence edge, and this design may miss by another amount.", "quench_ps": 13.8, "partly_crystallised": false, "strongest_bragg_peak_of_the_cations": 0.209, "barriers_ev": {"electrons": 2.56, "holes": 0.591}, "r2scan_gap_at_one_k_point_ev": 0.755, "largest_force_left_ev_angstrom": 0.109, "structure_from_learned_potential": {"lattice_angstrom": [[9.567, 5.524, 0.0], [-9.567, 5.524, 0.0], [0.0, 0.0, 47.988]], "sites_fractional": [["Ga", 0.991, 0.4881, 0.5854], ["Ga", 0.1698, 0.8313, 0.5793], ["Ga", 0.9983, 0.9941, 0.5854], ["Ga", 0.1688, 0.3409, 0.5837], ["Ga", 0.3291, 0.657, 0.5794], ["Ga", 0.3342, 0.159, 0.5832], ["Ga", 0.4989, 0.4878, 0.5848], ["Ga", 0.6714, 0.8335, 0.5862], ["Ga", 0.4978, 0.9901, 0.5858], ["Ga", 0.6653, 0.3276, 0.5852], ["Ga", 0.8416, 0.6645, 0.5841], ["Ga", 0.842, 0.1628, 0.5873], ["N", 0.1621, 0.6572, 0.5713], ["N", 0.3402, 0.9981, 0.5693], ["N", 0.1664, 0.1658, 0.574], ["N", 0.3404, 0.4982, 0.5696], ["N", 0.5001, 0.8254, 0.5719], ["N", 0.4969, 0.3254, 0.5696], ["N", 0.6677, 0.6623, 0.5745], ["N", 0.8349, 0.9957, 0.5713], ["N", 0.6692, 0.158, 0.5742], ["N", 0.8304, 0.4953, 0.5703], ["N", 0.001, 0.8326, 0.5696], ["N", 0.9986, 0.3268, 0.5701], ["Ga", 0.1645, 0.664, 0.5297], ["Ga", 0.3357, 0.0012, 0.5294], ["Ga", 0.1663, 0.1663, 0.5313], ["Ga", 0.3344, 0.4986, 0.5293], ["Ga", 0.5015, 0.8339, 0.5304], ["Ga", 0.5002, 0.3326, 0.53], ["Ga", 0.6667, 0.6661, 0.5316], ["Ga", 0.8339, 0.0005, 0.5309], ["Ga", 0.6679, 0.166, 0.5319], ["Ga", 0.8327, 0.4991, 0.5304], ["Ga", 0.9988, 0.8335, 0.5296], ["Ga", 0.9989, 0.332, 0.5304], ["N", 0.0, 0.5, 0.5172], ["N", 0.1667, 0.8333, 0.5172], ["N", 0.0, 0.0, 0.5172], ["N", 0.1667, 0.3333, 0.5172], ["N", 0.3333, 0.6667, 0.5172], ["N", 0.3333, 0.1667, 0.5172], ["N", 0.5, 0.5, 0.5172], ["N", 0.6667, 0.8333, 0.5172], ["N", 0.5, 0.0, 0.5172], ["N", 0.6667, 0.3333, 0.5172], ["N", 0.8333, 0.6667, 0.5172], ["N", 0.8333, 0.1667, 0.5172], ["Ga", 0.0, 0.5, 0.4764], ["Ga", 0.1667, 0.8333, 0.4764], ["Ga", 0.0, 0.0, 0.4764], ["Ga", 0.1667, 0.3333, 0.4764], ["Ga", 0.3333, 0.6667, 0.4764], ["Ga", 0.3333, 0.1667, 0.4764], ["Ga", 0.5, 0.5, 0.4764], ["Ga", 0.6667, 0.8333, 0.4764], ["Ga", 0.5, 0.0, 0.4764], ["Ga", 0.6667, 0.3333, 0.4764], ["Ga", 0.8333, 0.6667, 0.4764], ["Ga", 0.8333, 0.1667, 0.4764], ["N", 0.1667, 0.6667, 0.4631], ["N", 0.3333, 1.0, 0.4631], ["N", 0.1667, 0.1667, 0.4631], ["N", 0.3333, 0.5, 0.4631], ["N", 0.5, 0.8333, 0.4631], ["N", 0.5, 0.3333, 0.4631], ["N", 0.6667, 0.6667, 0.4631], ["N", 0.8333, 1.0, 0.4631], ["N", 0.6667, 0.1667, 0.4631], ["N", 0.8333, 0.5, 0.4631], ["N", 0.0, 0.8333, 0.4631], ["N", 1.0, 0.3333, 0.4631], ["Ga", 0.1667, 0.6667, 0.4223], ["Ga", 0.3333, 1.0, 0.4223], ["Ga", 0.1667, 0.1667, 0.4223], ["Ga", 0.3333, 0.5, 0.4223], ["Ga", 0.5, 0.8333, 0.4223], ["Ga", 0.5, 0.3333, 0.4223], ["Ga", 0.6667, 0.6667, 0.4223], ["Ga", 0.8333, 1.0, 0.4223], ["Ga", 0.6667, 0.1667, 0.4223], ["Ga", 0.8333, 0.5, 0.4223], ["Ga", 0.0, 0.8333, 0.4223], ["Ga", 1.0, 0.3333, 0.4223], ["N", 0.0, 0.5, 0.409], ["N", 0.1667, 0.8333, 0.409], ["N", 0.0, 0.0, 0.409], ["N", 0.1667, 0.3333, 0.409], ["N", 0.3333, 0.6667, 0.409], ["N", 0.3333, 0.1667, 0.409], ["N", 0.5, 0.5, 0.409], ["N", 0.6667, 0.8333, 0.409], ["N", 0.5, 0.0, 0.409], ["N", 0.6667, 0.3333, 0.409], ["N", 0.8333, 0.6667, 0.409], ["N", 0.8333, 0.1667, 0.409], ["Ga", 0.0, 0.5, 0.3682], ["Ga", 0.1667, 0.8333, 0.3682], ["Ga", 0.0, 0.0, 0.3682], ["Ga", 0.1667, 0.3333, 0.3682], ["Ga", 0.3333, 0.6667, 0.3682], ["Ga", 0.3333, 0.1667, 0.3682], ["Ga", 0.5, 0.5, 0.3682], ["Ga", 0.6667, 0.8333, 0.3682], ["Ga", 0.5, 0.0, 0.3682], ["Ga", 0.6667, 0.3333, 0.3682], ["Ga", 0.8333, 0.6667, 0.3682], ["Ga", 0.8333, 0.1667, 0.3682], ["N", 0.1667, 0.6667, 0.3549], ["N", 0.3333, 1.0, 0.3549], ["N", 0.1667, 0.1667, 0.3549], ["N", 0.3333, 0.5, 0.3549], ["N", 0.5, 0.8333, 0.3549], ["N", 0.5, 0.3333, 0.3549], ["N", 0.6667, 0.6667, 0.3549], ["N", 0.8333, 1.0, 0.3549], ["N", 0.6667, 0.1667, 0.3549], ["N", 0.8333, 0.5, 0.3549], ["N", 0.0, 0.8333, 0.3549], ["N", 1.0, 0.3333, 0.3549], ["H", 0.3333, 1.0, 0.3336], ["H", 0.1667, 0.1667, 0.3336], ["H", 0.3333, 0.5, 0.3336], ["H", 0.5, 0.8333, 0.3336], ["H", 0.6667, 0.6667, 0.3336], ["H", 0.6667, 0.1667, 0.3336], ["H", 0.8333, 0.5, 0.3336], ["H", 0.0, 0.8333, 0.3336], ["H", 1.0, 0.3333, 0.3336], ["Ga", 0.0027, 0.5071, 0.0008], ["Ga", 0.1634, 0.845, 0.0013], ["Ga", 0.9892, 0.0085, 0.0002], ["Ga", 0.1709, 0.3386, 0.9985], ["Ga", 0.3265, 0.6699, 0.0036], ["Ga", 0.3392, 0.1716, 0.9962], ["Ga", 0.4994, 0.5028, 0.9982], ["Ga", 0.656, 0.8303, 0.0007], ["Ga", 0.5032, 0.0055, 0.003], ["Ga", 0.6783, 0.338, 0.9985], ["Ga", 0.8297, 0.676, 0.9964], ["Ga", 0.8427, 0.1577, 0.0003], ["N", 0.1602, 0.6745, 0.0149], ["N", 0.3352, 0.0068, 0.013], ["N", 0.1686, 0.1671, 0.0118], ["N", 0.3366, 0.5061, 0.0139], ["N", 0.4963, 0.8362, 0.0151], ["N", 0.5063, 0.3365, 0.011], ["N", 0.6626, 0.6663, 0.0125], ["N", 0.8198, 0.9891, 0.0165], ["N", 0.6774, 0.1717, 0.0127], ["N", 0.8341, 0.5092, 0.0116], ["N", 0.9932, 0.8395, 0.013], ["N", 0.0007, 0.3351, 0.0123], ["Ga", 0.1655, 0.6677, 0.055], ["Ga", 0.3331, 0.0013, 0.0541], ["Ga", 0.1675, 0.1665, 0.0531], ["Ga", 0.3343, 0.5001, 0.0542], ["Ga", 0.5005, 0.8337, 0.0551], ["Ga", 0.5006, 0.3336, 0.0529], ["Ga", 0.6664, 0.6664, 0.0534], ["Ga", 0.8318, 0.9984, 0.0557], ["Ga", 0.6692, 0.1682, 0.054], ["Ga", 0.8331, 0.5019, 0.0533], ["Ga", 0.9979, 0.8336, 0.0538], ["Ga", 0.0006, 0.3334, 0.0537], ["N", 0.0, 0.5, 0.0675], ["N", 0.1667, 0.8333, 0.0675], ["N", 0.0, 0.0, 0.0675], ["N", 0.1667, 0.3333, 0.0675], ["N", 0.3333, 0.6667, 0.0675], ["N", 0.3333, 0.1667, 0.0675], ["N", 0.5, 0.5, 0.0675], ["N", 0.6667, 0.8333, 0.0675], ["N", 0.5, 0.0, 0.0675], ["N", 0.6667, 0.3333, 0.0675], ["N", 0.8333, 0.6667, 0.0675], ["N", 0.8333, 0.1667, 0.0675], ["Ga", 0.0, 0.5, 0.1082], ["Ga", 0.1667, 0.8333, 0.1082], ["Ga", 0.0, 0.0, 0.1082], ["Ga", 0.1667, 0.3333, 0.1082], ["Ga", 0.3333, 0.6667, 0.1082], ["Ga", 0.3333, 0.1667, 0.1082], ["Ga", 0.5, 0.5, 0.1082], ["Ga", 0.6667, 0.8333, 0.1082], ["Ga", 0.5, 0.0, 0.1082], ["Ga", 0.6667, 0.3333, 0.1082], ["Ga", 0.8333, 0.6667, 0.1082], ["Ga", 0.8333, 0.1667, 0.1082], ["N", 0.1667, 0.6667, 0.1216], ["N", 0.3333, 1.0, 0.1216], ["N", 0.1667, 0.1667, 0.1216], ["N", 0.3333, 0.5, 0.1216], ["N", 0.5, 0.8333, 0.1216], ["N", 0.5, 0.3333, 0.1216], ["N", 0.6667, 0.6667, 0.1216], ["N", 0.8333, 1.0, 0.1216], ["N", 0.6667, 0.1667, 0.1216], ["N", 0.8333, 0.5, 0.1216], ["N", 0.0, 0.8333, 0.1216], ["N", 1.0, 0.3333, 0.1216], ["Ga", 0.1667, 0.6667, 0.1624], ["Ga", 0.3333, 1.0, 0.1624], ["Ga", 0.1667, 0.1667, 0.1624], ["Ga", 0.3333, 0.5, 0.1624], ["Ga", 0.5, 0.8333, 0.1624], ["Ga", 0.5, 0.3333, 0.1624], ["Ga", 0.6667, 0.6667, 0.1624], ["Ga", 0.8333, 1.0, 0.1624], ["Ga", 0.6667, 0.1667, 0.1624], ["Ga", 0.8333, 0.5, 0.1624], ["Ga", 0.0, 0.8333, 0.1624], ["Ga", 1.0, 0.3333, 0.1624], ["N", 0.0, 0.5, 0.1757], ["N", 0.1667, 0.8333, 0.1757], ["N", 0.0, 0.0, 0.1757], ["N", 0.1667, 0.3333, 0.1757], ["N", 0.3333, 0.6667, 0.1757], ["N", 0.3333, 0.1667, 0.1757], ["N", 0.5, 0.5, 0.1757], ["N", 0.6667, 0.8333, 0.1757], ["N", 0.5, 0.0, 0.1757], ["N", 0.6667, 0.3333, 0.1757], ["N", 0.8333, 0.6667, 0.1757], ["N", 0.8333, 0.1667, 0.1757], ["Ga", 0.0, 0.5, 0.2165], ["Ga", 0.1667, 0.8333, 0.2165], ["Ga", 0.0, 0.0, 0.2165], ["Ga", 0.1667, 0.3333, 0.2165], ["Ga", 0.3333, 0.6667, 0.2165], ["Ga", 0.3333, 0.1667, 0.2165], ["Ga", 0.5, 0.5, 0.2165], ["Ga", 0.6667, 0.8333, 0.2165], ["Ga", 0.5, 0.0, 0.2165], ["Ga", 0.6667, 0.3333, 0.2165], ["Ga", 0.8333, 0.6667, 0.2165], ["Ga", 0.8333, 0.1667, 0.2165], ["N", 0.1667, 0.6667, 0.2298], ["N", 0.3333, 1.0, 0.2298], ["N", 0.1667, 0.1667, 0.2298], ["N", 0.3333, 0.5, 0.2298], ["N", 0.5, 0.8333, 0.2298], ["N", 0.5, 0.3333, 0.2298], ["N", 0.6667, 0.6667, 0.2298], ["N", 0.8333, 1.0, 0.2298], ["N", 0.6667, 0.1667, 0.2298], ["N", 0.8333, 0.5, 0.2298], ["N", 0.0, 0.8333, 0.2298], ["N", 1.0, 0.3333, 0.2298], ["H", 0.3333, 1.0, 0.2511], ["H", 0.1667, 0.1667, 0.2511], ["H", 0.3333, 0.5, 0.2511], ["H", 0.5, 0.8333, 0.2511], ["H", 0.6667, 0.6667, 0.2511], ["H", 0.6667, 0.1667, 0.2511], ["H", 0.8333, 0.5, 0.2511], ["H", 0.0, 0.8333, 0.2511], ["H", 1.0, 0.3333, 0.2511], ["O", 0.4362, 0.2769, 0.7308], ["Al", 0.6386, 0.6854, 0.8167], ["Si", 0.5678, 0.9133, 0.8397], ["Al", 0.4986, 0.9586, 0.7555], ["N", 0.4093, 0.8166, 0.8237], ["O", 0.7049, 0.3247, 0.8243], ["N", 0.1971, 0.5403, 0.9198], ["O", 0.6463, 0.0676, 0.825], ["Al", 0.0029, 0.6587, 0.8919], ["Al", 0.638, 0.6189, 0.7306], ["O", 0.8075, 0.4818, 0.6697], ["N", 0.9676, 0.2781, 0.9275], ["N", 0.856, 0.5728, 0.7917], ["O", 0.1593, 0.8949, 0.6635], ["Si", 0.08, 0.9566, 0.8913], ["Al", 0.5377, 0.8552, 0.6439], ["N", 0.1825, 0.5447, 0.8258], ["O", 0.7566, 0.8101, 0.731], ["N", 0.086, 0.3734, 0.8718], ["Si", 0.0031, 0.6593, 0.7159], ["N", 0.2356, 0.2543, 0.7045], ["O", 0.5214, 0.0151, 0.9641], ["O", 0.176, 0.7319, 0.7097], ["O", 0.7461, 0.8078, 0.6704], ["Si", 0.842, 0.4941, 0.7599], ["O", 0.9233, 0.5478, 0.8421], ["Al", 0.9356, 0.3329, 0.8925], ["N", 0.5404, 0.9265, 0.8756], ["O", 0.6004, 0.8013, 0.9617], ["Al", 0.3932, 0.9595, 0.8976], ["N", 0.1506, 0.6795, 0.8706], ["N", 0.2471, 0.9953, 0.9008], ["Al", 0.2507, 0.9082, 0.6949], ["O", 0.6011, 0.6988, 0.9091], ["Si", 0.106, 0.3718, 0.8369], ["O", 0.9413, 0.3291, 0.6724], ["Al", 0.2175, 0.5662, 0.8832], ["N", 0.5621, 0.119, 0.9101], ["O", 0.9324, 0.4896, 0.711], ["O", 0.6797, 0.5613, 0.8303], ["N", 0.8266, 0.7236, 0.9575], ["Si", 0.989, 0.8183, 0.9438], ["O", 0.0124, 0.8616, 0.7728], ["N", 0.3836, 0.1914, 0.955], ["O", 0.7577, 0.0198, 0.9134], ["N", 0.6317, 0.3498, 0.6217], ["Al", 0.8685, 0.8676, 0.6987], ["Si", 0.3492, 0.4854, 0.7769], ["O", 0.5059, 0.004, 0.7208], ["O", 0.9703, 0.9453, 0.6242], ["O", 0.9188, 0.0853, 0.9702], ["Al", 0.2271, 0.0518, 0.9357], ["O", 0.4567, 0.0343, 0.7851], ["O", 0.2916, 0.3339, 0.7896], ["O", 0.6335, 0.9268, 0.7607], ["N", 0.4878, 0.5161, 0.7557], ["Al", 0.034, 0.8321, 0.6356], ["Si", 0.8371, 0.375, 0.686], ["Al", 0.261, 0.2141, 0.8165], ["O", 0.3828, 0.6216, 0.8643], ["O", 0.9034, 0.0188, 0.767], ["O", 0.6903, 0.8988, 0.6231], ["N", 0.4574, 0.6602, 0.6496], ["Al", 0.6451, 0.6829, 0.9431], ["Si", 0.0453, 0.021, 0.7775], ["O", 0.7891, 0.2005, 0.8726], ["Si", 0.0083, 0.7231, 0.7844], ["Al", 0.4316, 0.3748, 0.6979], ["Al", 0.0049, 0.341, 0.6384], ["Al", 0.3218, 0.8651, 0.7983], ["Al", 0.3176, 0.4784, 0.6399], ["O", 0.1824, 0.866, 0.6161], ["O", 0.1817, 0.451, 0.6162], ["N", 0.9647, 0.0456, 0.6791], ["Al", 0.3243, 0.9763, 0.6395], ["O", 0.0767, 0.0794, 0.8737], ["O", 0.33, 0.8049, 0.7625], ["N", 0.5519, 0.5632, 0.6965], ["N", 0.7088, 0.4953, 0.7412], ["O", 0.6208, 0.9766, 0.6714], ["N", 0.0219, 0.9752, 0.9262], ["Al", 0.8886, 0.398, 0.9409], ["O", 0.3132, 0.7227, 0.968], ["O", 0.0519, 0.7227, 0.9276], ["O", 0.3624, 0.1427, 0.6229], ["N", 0.9634, 0.2913, 0.816], ["O", 0.4358, 0.5932, 0.8066], ["N", 0.6342, 0.8023, 0.8428], ["Al", 0.1756, 0.2594, 0.8781], ["Al", 0.5255, 0.1914, 0.8071], ["Al", 0.1852, 0.6696, 0.9404], ["O", 0.1631, 0.1249, 0.7555], ["O", 0.1372, 0.9038, 0.9639], ["O", 0.7147, 0.3152, 0.9583], ["Al", 0.8552, 0.9902, 0.6444], ["O", 0.4483, 0.9293, 0.6238], ["O", 0.9441, 0.7563, 0.7038], ["Si", 0.7492, 0.8826, 0.7627], ["O", 0.8759, 0.3678, 0.7644], ["Si", 0.3607, 0.6487, 0.8302], ["N", 0.0173, 0.644, 0.752], ["O", 0.7164, 0.7632, 0.7851], ["Al", 0.7636, 0.5121, 0.6381], ["O", 0.0987, 0.0716, 0.808], ["O", 0.4018, 0.3971, 0.6199], ["O", 0.901, 0.6693, 0.6217], ["O", 0.0182, 0.5284, 0.9622], ["O", 0.4484, 0.3014, 0.6673], ["O", 0.6874, 0.2289, 0.6928], ["O", 0.411, 0.0127, 0.6744], ["O", 0.5558, 0.3116, 0.781], ["N", 0.1336, 0.7567, 0.8085], ["Si", 0.5688, 0.0632, 0.6903], ["Si", 0.099, 0.6425, 0.837], ["Si", 0.6665, 0.0684, 0.8946], ["N", 0.2017, 0.499, 0.7652], ["Al", 0.364, 0.352, 0.9442], ["O", 0.8992, 0.4661, 0.9052], ["Al", 0.1949, 0.6494, 0.7494], ["O", 0.911, 0.1617, 0.6243], ["O", 0.2196, 0.3115, 0.8411], ["O", 0.9733, 0.7958, 0.8817], ["Al", 0.7925, 0.2259, 0.8338], ["Si", 0.1076, 0.202, 0.6818], ["O", 0.931, 0.4285, 0.6203], ["N", 0.2559, 0.3186, 0.9117], ["Si", 0.7812, 0.5014, 0.8227], ["O", 0.3556, 0.8246, 0.9223], ["Al", 0.4695, 0.8452, 0.9504], ["Al", 0.5473, 0.1697, 0.9451], ["Si", 0.5448, 0.3949, 0.7558], ["Si", 0.5996, 0.6492, 0.6654], ["Si", 0.158, 0.3793, 0.9312], ["Al", 0.0224, 0.3829, 0.7821], ["O", 0.2414, 0.0114, 0.7197], ["O", 0.163, 0.3214, 0.6574], ["O", 0.3843, 0.1699, 0.8258], ["O", 0.5208, 0.5091, 0.9576], ["Al", 0.5615, 0.7539, 0.8789], ["N", 0.2183, 0.3581, 0.962], ["Si", 0.4755, 0.3071, 0.6347], ["Al", 0.9145, 0.0833, 0.9332], ["Si", 0.2599, 0.157, 0.729], ["O", 0.6486, 0.5793, 0.6419]]}, "structure_after_r2scan": {"lattice_angstrom": [[9.567, 5.524, 0.0], [-9.567, 5.524, 0.0], [0.0, 0.0, 47.988]], "sites_fractional": [["Ga", 0.9913, 0.4879, 0.5858], ["Ga", 0.1694, 0.8313, 0.5798], ["Ga", 0.998, 0.9937, 0.5859], ["Ga", 0.1694, 0.3413, 0.5841], ["Ga", 0.329, 0.6565, 0.5805], ["Ga", 0.3344, 0.159, 0.5837], ["Ga", 0.4986, 0.4877, 0.585], ["Ga", 0.6709, 0.834, 0.5867], ["Ga", 0.4974, 0.9899, 0.5862], ["Ga", 0.6656, 0.3283, 0.5859], ["Ga", 0.8417, 0.6647, 0.5846], ["Ga", 0.8423, 0.1626, 0.5878], ["N", 0.1625, 0.6575, 0.5714], ["N", 0.34, 0.9982, 0.5695], ["N", 0.1665, 0.1657, 0.5741], ["N", 0.3403, 0.4983, 0.5697], ["N", 0.4997, 0.8254, 0.5721], ["N", 0.4969, 0.3252, 0.5698], ["N", 0.6677, 0.6627, 0.5746], ["N", 0.8353, 0.9957, 0.5715], ["N", 0.6692, 0.1582, 0.5744], ["N", 0.8306, 0.4956, 0.5705], ["N", 0.0008, 0.8325, 0.5698], ["N", 0.999, 0.3266, 0.5703], ["Ga", 0.1646, 0.664, 0.5301], ["Ga", 0.3358, 0.0013, 0.5297], ["Ga", 0.1662, 0.1664, 0.5316], ["Ga", 0.3344, 0.4989, 0.5295], ["Ga", 0.5012, 0.8337, 0.5307], ["Ga", 0.5002, 0.3325, 0.5302], ["Ga", 0.6669, 0.6663, 0.5318], ["Ga", 0.834, 0.0005, 0.5312], ["Ga", 0.6679, 0.166, 0.5322], ["Ga", 0.8326, 0.4992, 0.5307], ["Ga", 0.9987, 0.8335, 0.5299], ["Ga", 0.9988, 0.332, 0.5306], ["N", 0.0, 0.5, 0.5172], ["N", 0.1667, 0.8333, 0.5172], ["N", 0.0, 0.0, 0.5172], ["N", 0.1667, 0.3333, 0.5172], ["N", 0.3333, 0.6667, 0.5172], ["N", 0.3333, 0.1667, 0.5172], ["N", 0.5, 0.5, 0.5172], ["N", 0.6667, 0.8333, 0.5172], ["N", 0.5, 0.0, 0.5172], ["N", 0.6667, 0.3333, 0.5172], ["N", 0.8333, 0.6667, 0.5172], ["N", 0.8333, 0.1667, 0.5172], ["Ga", 0.0, 0.5, 0.4764], ["Ga", 0.1667, 0.8333, 0.4764], ["Ga", 0.0, 0.0, 0.4764], ["Ga", 0.1667, 0.3333, 0.4764], ["Ga", 0.3333, 0.6667, 0.4764], ["Ga", 0.3333, 0.1667, 0.4764], ["Ga", 0.5, 0.5, 0.4764], ["Ga", 0.6667, 0.8333, 0.4764], ["Ga", 0.5, 0.0, 0.4764], ["Ga", 0.6667, 0.3333, 0.4764], ["Ga", 0.8333, 0.6667, 0.4764], ["Ga", 0.8333, 0.1667, 0.4764], ["N", 0.1667, 0.6667, 0.4631], ["N", 0.3333, 1.0, 0.4631], ["N", 0.1667, 0.1667, 0.4631], ["N", 0.3333, 0.5, 0.4631], ["N", 0.5, 0.8333, 0.4631], ["N", 0.5, 0.3333, 0.4631], ["N", 0.6667, 0.6667, 0.4631], ["N", 0.8333, 1.0, 0.4631], ["N", 0.6667, 0.1667, 0.4631], ["N", 0.8333, 0.5, 0.4631], ["N", 0.0, 0.8333, 0.4631], ["N", 1.0, 0.3333, 0.4631], ["Ga", 0.1667, 0.6667, 0.4223], ["Ga", 0.3333, 1.0, 0.4223], ["Ga", 0.1667, 0.1667, 0.4223], ["Ga", 0.3333, 0.5, 0.4223], ["Ga", 0.5, 0.8333, 0.4223], ["Ga", 0.5, 0.3333, 0.4223], ["Ga", 0.6667, 0.6667, 0.4223], ["Ga", 0.8333, 1.0, 0.4223], ["Ga", 0.6667, 0.1667, 0.4223], ["Ga", 0.8333, 0.5, 0.4223], ["Ga", 0.0, 0.8333, 0.4223], ["Ga", 1.0, 0.3333, 0.4223], ["N", 0.0, 0.5, 0.409], ["N", 0.1667, 0.8333, 0.409], ["N", 0.0, 0.0, 0.409], ["N", 0.1667, 0.3333, 0.409], ["N", 0.3333, 0.6667, 0.409], ["N", 0.3333, 0.1667, 0.409], ["N", 0.5, 0.5, 0.409], ["N", 0.6667, 0.8333, 0.409], ["N", 0.5, 0.0, 0.409], ["N", 0.6667, 0.3333, 0.409], ["N", 0.8333, 0.6667, 0.409], ["N", 0.8333, 0.1667, 0.409], ["Ga", 0.0, 0.5, 0.3682], ["Ga", 0.1667, 0.8333, 0.3682], ["Ga", 0.0, 0.0, 0.3682], ["Ga", 0.1667, 0.3333, 0.3682], ["Ga", 0.3333, 0.6667, 0.3682], ["Ga", 0.3333, 0.1667, 0.3682], ["Ga", 0.5, 0.5, 0.3682], ["Ga", 0.6667, 0.8333, 0.3682], ["Ga", 0.5, 0.0, 0.3682], ["Ga", 0.6667, 0.3333, 0.3682], ["Ga", 0.8333, 0.6667, 0.3682], ["Ga", 0.8333, 0.1667, 0.3682], ["N", 0.1667, 0.6667, 0.3549], ["N", 0.3333, 1.0, 0.3549], ["N", 0.1667, 0.1667, 0.3549], ["N", 0.3333, 0.5, 0.3549], ["N", 0.5, 0.8333, 0.3549], ["N", 0.5, 0.3333, 0.3549], ["N", 0.6667, 0.6667, 0.3549], ["N", 0.8333, 1.0, 0.3549], ["N", 0.6667, 0.1667, 0.3549], ["N", 0.8333, 0.5, 0.3549], ["N", 0.0, 0.8333, 0.3549], ["N", 1.0, 0.3333, 0.3549], ["H", 0.3333, 1.0, 0.3336], ["H", 0.1667, 0.1667, 0.3336], ["H", 0.3333, 0.5, 0.3336], ["H", 0.5, 0.8333, 0.3336], ["H", 0.6667, 0.6667, 0.3336], ["H", 0.6667, 0.1667, 0.3336], ["H", 0.8333, 0.5, 0.3336], ["H", 0.0, 0.8333, 0.3336], ["H", 1.0, 0.3333, 0.3336], ["Ga", 0.0029, 0.5083, 0.0007], ["Ga", 0.1642, 0.8463, 0.001], ["Ga", 0.9901, 0.0101, 0.9998], ["Ga", 0.171, 0.3404, 0.9983], ["Ga", 0.327, 0.6717, 0.0032], ["Ga", 0.3393, 0.173, 0.9961], ["Ga", 0.5005, 0.5044, 0.9982], ["Ga", 0.6564, 0.8316, 0.0007], ["Ga", 0.5038, 0.0068, 0.003], ["Ga", 0.6788, 0.3394, 0.9985], ["Ga", 0.8309, 0.6783, 0.9966], ["Ga", 0.8433, 0.1592, 0.0], ["N", 0.1607, 0.6757, 0.0149], ["N", 0.3356, 0.0082, 0.013], ["N", 0.1691, 0.169, 0.0118], ["N", 0.3378, 0.5083, 0.0138], ["N", 0.4969, 0.8377, 0.0152], ["N", 0.5067, 0.338, 0.0112], ["N", 0.6634, 0.6681, 0.0126], ["N", 0.8207, 0.9905, 0.0163], ["N", 0.678, 0.1732, 0.0128], ["N", 0.8345, 0.5103, 0.0118], ["N", 0.9945, 0.8414, 0.0131], ["N", 0.001, 0.3365, 0.0124], ["Ga", 0.1655, 0.6679, 0.0548], ["Ga", 0.333, 0.0015, 0.0539], ["Ga", 0.1675, 0.1666, 0.0529], ["Ga", 0.3345, 0.5006, 0.054], ["Ga", 0.5005, 0.8338, 0.055], ["Ga", 0.5007, 0.3338, 0.0528], ["Ga", 0.6664, 0.6665, 0.0534], ["Ga", 0.8317, 0.9984, 0.0555], ["Ga", 0.6694, 0.1684, 0.0539], ["Ga", 0.8331, 0.502, 0.0531], ["Ga", 0.998, 0.8339, 0.0536], ["Ga", 0.0006, 0.3336, 0.0535], ["N", 0.0, 0.5, 0.0675], ["N", 0.1667, 0.8333, 0.0675], ["N", 0.0, 0.0, 0.0675], ["N", 0.1667, 0.3333, 0.0675], ["N", 0.3333, 0.6667, 0.0675], ["N", 0.3333, 0.1667, 0.0675], ["N", 0.5, 0.5, 0.0675], ["N", 0.6667, 0.8333, 0.0675], ["N", 0.5, 0.0, 0.0675], ["N", 0.6667, 0.3333, 0.0675], ["N", 0.8333, 0.6667, 0.0675], ["N", 0.8333, 0.1667, 0.0675], ["Ga", 0.0, 0.5, 0.1082], ["Ga", 0.1667, 0.8333, 0.1082], ["Ga", 0.0, 0.0, 0.1082], ["Ga", 0.1667, 0.3333, 0.1082], ["Ga", 0.3333, 0.6667, 0.1082], ["Ga", 0.3333, 0.1667, 0.1082], ["Ga", 0.5, 0.5, 0.1082], ["Ga", 0.6667, 0.8333, 0.1082], ["Ga", 0.5, 0.0, 0.1082], ["Ga", 0.6667, 0.3333, 0.1082], ["Ga", 0.8333, 0.6667, 0.1082], ["Ga", 0.8333, 0.1667, 0.1082], ["N", 0.1667, 0.6667, 0.1216], ["N", 0.3333, 1.0, 0.1216], ["N", 0.1667, 0.1667, 0.1216], ["N", 0.3333, 0.5, 0.1216], ["N", 0.5, 0.8333, 0.1216], ["N", 0.5, 0.3333, 0.1216], ["N", 0.6667, 0.6667, 0.1216], ["N", 0.8333, 1.0, 0.1216], ["N", 0.6667, 0.1667, 0.1216], ["N", 0.8333, 0.5, 0.1216], ["N", 0.0, 0.8333, 0.1216], ["N", 1.0, 0.3333, 0.1216], ["Ga", 0.1667, 0.6667, 0.1624], ["Ga", 0.3333, 1.0, 0.1624], ["Ga", 0.1667, 0.1667, 0.1624], ["Ga", 0.3333, 0.5, 0.1624], ["Ga", 0.5, 0.8333, 0.1624], ["Ga", 0.5, 0.3333, 0.1624], ["Ga", 0.6667, 0.6667, 0.1624], ["Ga", 0.8333, 1.0, 0.1624], ["Ga", 0.6667, 0.1667, 0.1624], ["Ga", 0.8333, 0.5, 0.1624], ["Ga", 0.0, 0.8333, 0.1624], ["Ga", 1.0, 0.3333, 0.1624], ["N", 0.0, 0.5, 0.1757], ["N", 0.1667, 0.8333, 0.1757], ["N", 0.0, 0.0, 0.1757], ["N", 0.1667, 0.3333, 0.1757], ["N", 0.3333, 0.6667, 0.1757], ["N", 0.3333, 0.1667, 0.1757], ["N", 0.5, 0.5, 0.1757], ["N", 0.6667, 0.8333, 0.1757], ["N", 0.5, 0.0, 0.1757], ["N", 0.6667, 0.3333, 0.1757], ["N", 0.8333, 0.6667, 0.1757], ["N", 0.8333, 0.1667, 0.1757], ["Ga", 0.0, 0.5, 0.2165], ["Ga", 0.1667, 0.8333, 0.2165], ["Ga", 0.0, 0.0, 0.2165], ["Ga", 0.1667, 0.3333, 0.2165], ["Ga", 0.3333, 0.6667, 0.2165], ["Ga", 0.3333, 0.1667, 0.2165], ["Ga", 0.5, 0.5, 0.2165], ["Ga", 0.6667, 0.8333, 0.2165], ["Ga", 0.5, 0.0, 0.2165], ["Ga", 0.6667, 0.3333, 0.2165], ["Ga", 0.8333, 0.6667, 0.2165], ["Ga", 0.8333, 0.1667, 0.2165], ["N", 0.1667, 0.6667, 0.2298], ["N", 0.3333, 1.0, 0.2298], ["N", 0.1667, 0.1667, 0.2298], ["N", 0.3333, 0.5, 0.2298], ["N", 0.5, 0.8333, 0.2298], ["N", 0.5, 0.3333, 0.2298], ["N", 0.6667, 0.6667, 0.2298], ["N", 0.8333, 1.0, 0.2298], ["N", 0.6667, 0.1667, 0.2298], ["N", 0.8333, 0.5, 0.2298], ["N", 0.0, 0.8333, 0.2298], ["N", 1.0, 0.3333, 0.2298], ["H", 0.3333, 1.0, 0.2511], ["H", 0.1667, 0.1667, 0.2511], ["H", 0.3333, 0.5, 0.2511], ["H", 0.5, 0.8333, 0.2511], ["H", 0.6667, 0.6667, 0.2511], ["H", 0.6667, 0.1667, 0.2511], ["H", 0.8333, 0.5, 0.2511], ["H", 0.0, 0.8333, 0.2511], ["H", 1.0, 0.3333, 0.2511], ["O", 0.4345, 0.2803, 0.7311], ["Al", 0.6361, 0.6856, 0.8166], ["Si", 0.5695, 0.9148, 0.8397], ["Al", 0.4973, 0.9622, 0.7559], ["N", 0.41, 0.8202, 0.824], ["O", 0.7041, 0.3261, 0.8242], ["N", 0.2003, 0.5455, 0.9199], ["O", 0.651, 0.068, 0.8249], ["Al", 0.002, 0.6621, 0.892], ["Al", 0.6369, 0.6226, 0.7312], ["O", 0.804, 0.4819, 0.6701], ["N", 0.969, 0.2833, 0.9277], ["N", 0.8577, 0.5746, 0.792], ["O", 0.1607, 0.8958, 0.6638], ["Si", 0.0809, 0.9609, 0.8912], ["Al", 0.5366, 0.8565, 0.6442], ["N", 0.1827, 0.5494, 0.8265], ["O", 0.7571, 0.8143, 0.7311], ["N", 0.0863, 0.3773, 0.8721], ["Si", 0.0043, 0.6634, 0.716], ["N", 0.2334, 0.2579, 0.7052], ["O", 0.5238, 0.0194, 0.9644], ["O", 0.1775, 0.7359, 0.7098], ["O", 0.7456, 0.8112, 0.6706], ["Si", 0.841, 0.4974, 0.76], ["O", 0.9221, 0.5519, 0.8426], ["Al", 0.9346, 0.3361, 0.8923], ["N", 0.5409, 0.9289, 0.8757], ["O", 0.5992, 0.8031, 0.9621], ["Al", 0.3944, 0.9636, 0.8974], ["N", 0.1499, 0.6837, 0.871], ["N", 0.2478, 0.9989, 0.9007], ["Al", 0.2529, 0.9116, 0.6954], ["O", 0.6026, 0.7027, 0.9093], ["Si", 0.1061, 0.376, 0.8369], ["O", 0.9419, 0.3324, 0.6726], ["Al", 0.2171, 0.5701, 0.8831], ["N", 0.5629, 0.1213, 0.9103], ["O", 0.9338, 0.4938, 0.7109], ["O", 0.6767, 0.5607, 0.8299], ["N", 0.828, 0.7296, 0.9579], ["Si", 0.9901, 0.8229, 0.9436], ["O", 0.0103, 0.8635, 0.7733], ["N", 0.3843, 0.1944, 0.9551], ["O", 0.7594, 0.0247, 0.9135], ["N", 0.6305, 0.3533, 0.6221], ["Al", 0.868, 0.8697, 0.699], ["Si", 0.3464, 0.4882, 0.7769], ["O", 0.503, 0.0058, 0.7209], ["O", 0.9694, 0.9453, 0.6245], ["O", 0.9219, 0.0897, 0.9702], ["Al", 0.2279, 0.0565, 0.9353], ["O", 0.457, 0.0385, 0.7856], ["O", 0.2886, 0.3366, 0.7897], ["O", 0.6336, 0.9318, 0.7604], ["N", 0.4858, 0.5192, 0.756], ["Al", 0.0338, 0.833, 0.6363], ["Si", 0.8378, 0.3779, 0.6864], ["Al", 0.2595, 0.218, 0.8165], ["O", 0.3822, 0.6245, 0.8647], ["O", 0.9024, 0.022, 0.7674], ["O", 0.6894, 0.9002, 0.6234], ["N", 0.4556, 0.662, 0.6499], ["Al", 0.6459, 0.6866, 0.9432], ["Si", 0.0436, 0.0226, 0.778], ["O", 0.7884, 0.2043, 0.8726], ["Si", 0.0087, 0.726, 0.7847], ["Al", 0.4296, 0.3789, 0.6986], ["Al", 0.0049, 0.3412, 0.6388], ["Al", 0.3221, 0.8684, 0.7987], ["Al", 0.3177, 0.4801, 0.6402], ["O", 0.1811, 0.8676, 0.6164], ["O", 0.1827, 0.4529, 0.6162], ["N", 0.964, 0.0475, 0.6796], ["Al", 0.3233, 0.9774, 0.64], ["O", 0.0758, 0.0831, 0.8737], ["O", 0.3294, 0.8087, 0.7628], ["N", 0.5495, 0.5674, 0.697], ["N", 0.7076, 0.4997, 0.7417], ["O", 0.6187, 0.9771, 0.6718], ["N", 0.0238, 0.9799, 0.9264], ["Al", 0.8905, 0.4018, 0.9409], ["O", 0.314, 0.7302, 0.9682], ["O", 0.0518, 0.7259, 0.928], ["O", 0.3619, 0.1442, 0.6233], ["N", 0.9641, 0.2958, 0.8159], ["O", 0.4345, 0.5947, 0.8069], ["N", 0.6335, 0.8022, 0.843], ["Al", 0.1753, 0.2633, 0.878], ["Al", 0.5239, 0.1964, 0.8072], ["Al", 0.1887, 0.6761, 0.9399], ["O", 0.1627, 0.1259, 0.756], ["O", 0.1373, 0.9083, 0.9643], ["O", 0.7166, 0.318, 0.9587], ["Al", 0.854, 0.9894, 0.6451], ["O", 0.4469, 0.9301, 0.624], ["O", 0.9438, 0.759, 0.7037], ["Si", 0.7482, 0.8862, 0.7628], ["O", 0.8734, 0.3699, 0.7642], ["Si", 0.361, 0.6521, 0.8304], ["N", 0.0169, 0.6479, 0.7521], ["O", 0.7137, 0.7659, 0.7851], ["Al", 0.7607, 0.5152, 0.6389], ["O", 0.097, 0.0743, 0.8084], ["O", 0.4002, 0.3983, 0.6199], ["O", 0.8998, 0.6702, 0.6223], ["O", 0.0191, 0.5314, 0.9625], ["O", 0.4451, 0.3065, 0.6675], ["O", 0.6891, 0.2305, 0.6934], ["O", 0.4122, 0.0179, 0.6744], ["O", 0.554, 0.3171, 0.7815], ["N", 0.134, 0.7615, 0.809], ["Si", 0.5685, 0.0655, 0.6907], ["Si", 0.0988, 0.6467, 0.8373], ["Si", 0.6672, 0.0718, 0.8944], ["N", 0.1994, 0.5017, 0.7653], ["Al", 0.3649, 0.3554, 0.9439], ["O", 0.8996, 0.47, 0.9055], ["Al", 0.1951, 0.6525, 0.7497], ["O", 0.9107, 0.1622, 0.6246], ["O", 0.2201, 0.316, 0.8413], ["O", 0.972, 0.7993, 0.8823], ["Al", 0.7932, 0.2281, 0.8335], ["Si", 0.1072, 0.2035, 0.6821], ["O", 0.9325, 0.4291, 0.6206], ["N", 0.2555, 0.321, 0.9119], ["Si", 0.7807, 0.503, 0.8228], ["O", 0.3567, 0.8297, 0.9224], ["Al", 0.4709, 0.8502, 0.9501], ["Al", 0.5487, 0.1729, 0.9449], ["Si", 0.5436, 0.3993, 0.7561], ["Si", 0.598, 0.6523, 0.666], ["Si", 0.1595, 0.384, 0.931], ["Al", 0.02, 0.3838, 0.7817], ["O", 0.2417, 0.0152, 0.7197], ["O", 0.1624, 0.3235, 0.6576], ["O", 0.3829, 0.174, 0.8261], ["O", 0.5224, 0.5122, 0.9579], ["Al", 0.5611, 0.7558, 0.8789], ["N", 0.2203, 0.3631, 0.9621], ["Si", 0.4735, 0.3089, 0.6351], ["Al", 0.9165, 0.0882, 0.933], ["Si", 0.2593, 0.1599, 0.7294], ["O", 0.6462, 0.5818, 0.6425]]}, "definitions": "The barrier for holes is the channel's valence edge less the insulator's, and that for electrons is the insulator's conduction edge less the channel's. By our own rule, the glass's valence edge passes over one filled level for every 20 anions, which in oxides usually puts it 0.2 to 0.7 eV under the highest, and with nitrogen can put it further. Its conduction edge passes over up to as many empty levels that are spread over fewer than ten atoms.", "run_times": ["r²SCAN and HSE06 on the channel's crystal (4 atoms): 11 s on 16 vCPUs (Intel Xeon).", "melt, quench and vibrations of the glass with PET-MAD, 6 runs (124 atoms): 3,126 to 3,215 s each on 4 vCPUs (AMD EPYC).", "r²SCAN relaxation of the glass in the DFT code, 6 runs (124 atoms): 217 to 723 s each on 16 vCPUs (AMD EPYC).", "levels of the glass in the DFT code, once with HSE06 and twice with dielectric-dependent PBE0, 6 runs (124 atoms): 172 to 326 s each on 16 vCPUs (AMD EPYC, Intel Xeon).", "melt and quench of the insulator on the channel with PET-MAD, 10 runs (312 atoms): 786 to 1,884 s each on 16 vCPUs (AMD EPYC, Intel Xeon).", "r²SCAN relaxation of the stack in the DFT code, 10 runs (402 atoms): 315 to 1,106 s each on 16 vCPUs (AMD EPYC, Intel Xeon)."]}